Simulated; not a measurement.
{"formula": "Ca2HgCl6", "space_group": "C2/m", "property": "electric field gradients and quadrupole couplings", "method": {"name": "r²SCAN+rVV10", "program": "dft", "known_error": "These runs use's own PAW data, which differ from the ground state's."}, "notes": ["The gradients are for atoms at rest. Vzz is the tensor's principal value of largest size. A coupling is the size of eQVzz/h, for the isotope's tabulated quadrupole moment Q (Stone, IAEA, INDC(NDS)-0833, 2021). A site's number counts its element's sites in the structure's order.", "Spin–orbit coupling is left out, which can move the gradients at and beside Hg. In our tests it moved some heavy elements' by next to nothing, and Bi's in Bi₂Se₃ by over half.", "We haven't compared a gradient at Hg with measurement, so the known error doesn't cover it.", "The remaining notes are on the crystal's structure and ground state.", "The gap of a halide in r²SCAN+rVV10 is typically 25 to 35% too narrow, by our tests."], "caution": "Some of these results are doubtful; see the notes after them.", "values": {"sites": {"Ca": {"Vzz_1e21_V_per_m2": 1.17, "asymmetry": 0.11, "isotope": "43Ca", "quadrupole_coupling_size_MHz": 1.15, "highest_NQR_line_MHz": 0.247}, "Hg": {"Vzz_1e21_V_per_m2": 5.66, "asymmetry": 0.01, "Vzz_axis": "at 75° to its shortest bond (to Cl)", "isotope": "201Hg", "quadrupole_coupling_size_MHz": 53.0, "highest_NQR_line_MHz": 26.5}, "Cl1": {"Vzz_1e21_V_per_m2": 6.67, "asymmetry": 0.23, "isotope": "35Cl", "quadrupole_coupling_size_MHz": 13.2, "highest_NQR_line_MHz": 6.65}, "Cl2": {"Vzz_1e21_V_per_m2": -1.78, "asymmetry": 0.26, "isotope": "35Cl", "quadrupole_coupling_size_MHz": 3.51, "highest_NQR_line_MHz": 1.77}, "Cl3": {"Vzz_1e21_V_per_m2": -6.51, "asymmetry": 0.81, "isotope": "35Cl", "quadrupole_coupling_size_MHz": 12.9, "highest_NQR_line_MHz": 7.09}}}, "structure": {"cell": {"a": 13.432, "b": 4.024, "c": 9.057, "beta": 99.52}, "sites": [["Ca", "4i", 0.3348, 0, 0.6709], ["Hg", "2a", 0, 0, 0], ["Cl", "4i", 0.0254, 0, 0.3005], ["Cl", "4i", 0.3038, 0, 0.3644], ["Cl", "4i", 0.3635, 0, 0.9781]], "relaxed_in": "r²SCAN+rVV10", "starting_structure": "a calculated one from the Alexandria database"}, "ground_state": {"method": "r²SCAN+rVV10", "program": "dft", "energy_above_hull_meV_per_atom": 41, "magnetic_order": "none"}, "notes_on_the_results": {"notes": ["Where the asymmetry is near 1, Vzz's sign and axis say little.", "The remaining notes are on the crystal's structure and ground state.", "Started from a learned potential's guess instead, DFT relaxes the crystal into another form, with space group C2/m and 26.67 Å³ per atom, which is 3 meV per atom lower."]}, "run_times": {"this_property": ["r²SCAN+rVV10 single point with electric field gradients (9 atoms, 180 k-points): 14 s on 4 vCPUs (Intel Xeon)."]}}